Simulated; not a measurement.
{"formula": "CaMg2Au2", "space_group": "I4/mmm", "property": "optical response and colour of a metal", "method": {"name": "r²SCAN", "program": "dft", "known_error": "In our tests on 21 metals, its reflectance near 633 nm missed the measured one by 4 percentage points in the median, but by 19 to 28 in copper, TiN and AuAl₂, and in an earlier test by 38 in VN."}, "notes": ["The spectrum is that of independent particles, without local fields or spin–orbit coupling. The free electrons' damping isn't calculated, but taken as 0.1 eV. The transitions between bands are smeared by 0.1 eV, and their lifetimes, which would smooth peaks and dips, are left out.", "A reflectance is a flat surface's at normal incidence, and the colour is that of its mirror reflection in daylight. They and ε are means over polarisations. The film is free-standing and has that mean ε, and the sunlight is AM1.5G. The sphere is far smaller than the wavelength, and a value for a range is a mean over photon energy. The dip is the lowest clear local minimum from 390 to 750 nm, and its place is only rough.", "r²SCAN puts the filled d bands of Au too high, so any transitions from them begin too low, in a true metal by some tenths of an eV.", "The lowest plasmon is taken as the first energy at which ε₁ rises through zero with an ε₂ under 2, or under 5 if that zero is sharp. The strongest peak of energy loss can lie far higher. Over 8 eV ε₁ often grazes zero, so the plasmon can be many eV wide, and another zero could have counted. Its energy hasn't been tested against measurement."], "structure": {"cell": {"a": 4.245, "c": 12.343}, "sites": [["Ca", "2a", 0, 0, 0], ["Mg", "4d", 0, 0.5, 0.25], ["Au", "4e", 0, 0, 0.3891]], "relaxed_in": "r²SCAN", "starting_structure": "a calculated one from the Open Quantum Materials Database"}, "values": {"unscreened_plasma_energy_of_free_electrons_eV": 6.08, "polarisation_of_plasmon_and_onset": "none, as they are those of the mean ε", "lowest_plasmon_eV": 9.17, "interband_onset_eV": null, "reflectance_percent": {"450 nm": 71, "550 nm": 77, "633 nm": 73, "650 nm": 72}, "permittivity_at_633_nm": {"ε1": -14, "ε2": 13}, "dip_in_reflectance": {"wavelength_nm": 660, "reflectance_percent": 72}, "interband_ε2": {"0.5 eV": 43, "0.75 eV": 69, "1 eV": 32, "1.25 eV": 17, "1.5 eV": 17, "2 eV": 12, "3 eV": 3.9, "5 eV": 4.5}, "plasmonic_quality_−ε1/ε2_at_633_nm": 1.1, "colour_CIELAB": {"L*": 90, "a*": -3, "b*": 4, "C*": 5}, "sunlight_absorbed_by_an_opaque_piece_percent": 23, "daylight_through_a_10_nm_film_percent": 35, "width_of_hyperbolic_range_eV": 0.0, "absorption_of_a_small_sphere_in_water_um2_per_um3": {"400 to 700 nm": 28, "700 to 1350 nm": 3.9}, "mean_interband_ε2_from_800_to_2500_nm": 36}, "ground_state": {"method": "r²SCAN", "program": "dft", "energy_above_hull_meV_per_atom": 13, "magnetic_order": "none"}, "notes_on_the_results": {"notes": ["The free electrons' plasma energy is 6.08 eV (6.0 across c and 6.2 along c). The mean ε₁ first rises through zero at 4.32 eV, but with an ε₂ of 2.9 that is too damped to count as a plasmon. With such a loss a zero counts only if its width is under a fifth of its energy, and this one's width is 2.59 eV. The lowest zero that is sharp, or has little loss, is the plasmon at 9.17 eV. By axis, the lowest plasmons are: 4.07 eV across c and none under 8 eV along c.", "Up to 8 eV, the mean ε₂ of the transitions between bands has local peaks of 69 at 0.7 eV and 4.6 at 5.2 eV. It is already over 1 at 0.3 eV, the lowest energy that is looked at, so no onset is given. A clear window, in which it stays under 1 just above the plasmon, is looked for only where the plasmon lies under 5 eV.", "At 633 nm, by axis, ε is −11 + 16i across c and −20 + 8.0i along c. Depending on the polarisation, it reflects 67% across c and 85% along c, a contrast of 19 points by the unrounded values.", "Between 0.5 and 5 eV, a small sphere of it in water absorbs with its most prominent peak at 3.58 eV, where its cross-section for each volume is 118 μm² per μm³ and ε is −4.0 + 2.9i for the polarisation that absorbs most. The sphere's plasmon needs ε₁ near −3.5 and a small ε₂.", "From 4.07 eV to 5.22 eV, ε₁ is negative for one polarisation and positive for another. But to count as hyperbolic it has to be larger in size than ε₂ in both, and no such range is 0.05 eV wide. Within that stretch it comes nearest at 4.76 eV, where ε is 1.1 + 4.6i across c and −1.1 + 4.3i along c."]}, "run_times": {"this_property": ["r²SCAN single point with independent-particle optics (5 atoms, 576 k-points, 74 bands, k·p interpolation between the k-points): 47 s on 4 vCPUs (AMD EPYC)."]}}